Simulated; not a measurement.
{"formula": "C14H34N4O4", "space_group": "P-1", "property": "relaxed structure and formation energy", "method": {"name": "r²SCAN+rVV10", "program": "dft", "known_error": "On molecular and organic crystals with hydrogen in our tests, none with a Hubbard U, it put 14 formation energies 0.1 eV per atom below their measured enthalpies, and made volumes 5% too small, on average. Its competing phases and elements may have used any of our builds. Put on one zero, their energies agreed within 0.13 meV per atom in nine of ten, but about one magnetic run in fifty ended in another state."}, "notes": ["The hull is built from a list of measured and predicted phases of these elements, in the same method. Most of those were relaxed by a learned potential and then loosely by DFT, which in a few left the potential's cell as it was.", "The formation energy leaves out zero-point energy, which matters with so much hydrogen, and in our tests those of compounds rich in N–H bonds lay 0.06 to 0.19 eV per atom below their measured enthalpies.", "The cohesive energy is relative to free atoms, and not to free molecules.", "An organic compound can lie far above the hull and still keep, since its bonds change only over high barriers.", "The groups are judged by their atoms' distances, and leave out bonds to metals.", "A label such as C1 counts that element's sites, in the structure's order.", "The formation energy is relative to graphite, H₂ molecules, O₂ molecules and N₂ molecules.", "Our list of phases has no other structure of this formula, so none was compared.", "In a crystal of molecules, the gap in r²SCAN+rVV10 was typically 35 to 45% narrower than by G₀W₀ in our tests."], "structure": {"cell": {"a": 5.107, "b": 7.276, "c": 11.873, "alpha": 86.36, "beta": 80.02, "gamma": 76.03}, "sites": [["C", "2i", 0.0243, 0.3595, 0.1373], ["C", "2i", 0.0624, 0.9135, 0.9631], ["C", "2i", 0.1124, 0.631, 0.2375], ["C", "2i", 0.1487, 0.1859, 0.064], ["C", "2i", 0.2367, 0.4595, 0.1624], ["C", "2i", 0.3273, 0.7255, 0.2645], ["C", "2i", 0.4194, 0.7643, 0.5782], ["H", "2i", -0.0001, 0.5872, 0.3178], ["H", "2i", 0.0364, 0.2654, 0.8047], ["H", "2i", 0.0873, 0.6829, 0.7818], ["H", "2i", 0.1276, 0.5409, 0.9056], ["H", "2i", 0.1783, 0.9549, 0.8827], ["H", "2i", 0.2127, 0.8129, 1.0062], ["H", "2i", 0.1916, 0.8206, 0.419], ["H", "2i", 0.1672, 0.9962, 0.6541], ["H", "2i", 0.1605, 0.2857, 0.431], ["H", "2i", 0.2653, 0.2273, 0.9838], ["H", "2i", 0.2984, 0.0861, 0.1078], ["H", "2i", 0.2844, 0.4545, 0.4921], ["H", "2i", 0.3482, 0.5033, 0.0816], ["H", "2i", 0.3896, 0.3589, 0.2041], ["H", "2i", 0.4267, 0.7856, 0.1866], ["H", "2i", 0.4862, 0.6216, 0.3011], ["H", "2i", 0.5173, 0.9832, 0.6507], ["O", "2i", 0.2116, 0.8788, 0.3418], ["O", "2i", 0.2274, 0.7037, 0.5497], ["N", "2i", 0.3193, 0.3277, 0.4537], ["N", "2i", 0.3651, 0.921, 0.6399]], "relaxed_in": "r²SCAN+rVV10", "before_relaxation": {"source": "a measured one from the Crystallography Open Database", "space_group": "P-1", "cell": {"a": 5.199, "b": 7.419, "c": 12.423, "alpha": 88.75, "beta": 79.06, "gamma": 78.61}, "sites": [["C", "2i", 0.0249, 0.3556, 0.1372], ["C", "2i", 0.0595, 0.9167, 0.9625], ["C", "2i", 0.1098, 0.6253, 0.2393], ["C", "2i", 0.1445, 0.1895, 0.0627], ["C", "2i", 0.2288, 0.4619, 0.1615], ["C", "2i", 0.3167, 0.7263, 0.2643], ["C", "2i", 0.4163, 0.7649, 0.5764], ["H", "2i", 0.0175, 0.5824, 0.3074], ["H", "2i", 0.021, 0.29, 0.7929], ["H", "2i", 0.0685, 0.6845, 0.7942], ["H", "2i", 0.1056, 0.5626, 0.8967], ["H", "2i", 0.1536, 0.957, 0.894], ["H", "2i", 0.1896, 0.8343, 0.9963], ["H", "2i", 0.1954, 0.8297, 0.4057], ["H", "2i", 0.2025, 0.98, 0.6525], ["H", "2i", 0.2066, 0.2815, 0.4296], ["H", "2i", 0.239, 0.2296, 0.9943], ["H", "2i", 0.2742, 0.1073, 0.0968], ["H", "2i", 0.2944, 0.4259, 0.4872], ["H", "2i", 0.3181, 0.5056, 0.0931], ["H", "2i", 0.3627, 0.3791, 0.1932], ["H", "2i", 0.3997, 0.7772, 0.197], ["H", "2i", 0.4546, 0.6398, 0.2914], ["H", "2i", 0.4924, 0.9614, 0.654], ["O", "2i", 0.2062, 0.8721, 0.3438], ["O", "2i", 0.2303, 0.7029, 0.5471], ["N", "2i", 0.332, 0.3247, 0.4499], ["N", "2i", 0.3643, 0.9203, 0.6345]]}}, "values": {"formation_energy_eV_per_atom": -0.36, "energy_above_hull_meV_per_atom": 57, "cohesive_energy_eV_per_atom": 4.25, "band_gap_eV": 6.01, "gap_is_direct": false, "least_direct_gap_eV": 6.05, "density_g_per_cm3": 1.27, "volume_Å3_per_atom": 7.53, "magnetic_order": "none", "covalent_groups_of_non_metals_per_formula_unit": {"C12H26O2": 1, "CH4N2O": 2}, "dimensions_of_bonding": 0, "is_polar": false, "nearest_neighbours_Å": {"H–O": 0.98, "H–N": 1.01, "C–H": 1.09, "C–O": 1.27}, "neighbours": {"C1, C2, C3, C4 and C5": "2 H at 1.10 Å (106 to 107° apart) and 2 C at 1.52 Å (C–C–C 112 to 113°)", "C6": "2 H at 1.09 and 1.10 Å (108° apart), 1 O at 1.43 Å and 1 C at 1.52 Å (O–C–C 112°)", "C7": "1 O at 1.27 Å and 2 N at 1.34 Å", "H1, H2, H3, H4, H5, H6, H10, H11, H13, H14, H15 and H16": "1 C at 1.09 to 1.10 Å", "H7": "1 O at 0.98 Å, facing 1 O at 1.74 Å (O–H···O 169°)", "H8, H9, H12 and H17": "1 N at 1.01 to 1.02 Å, facing 1 O at 1.91 to 1.94 Å (N–H···O 150 to 174°)", "O1": "1 H at 0.98 Å and 1 C at 1.43 Å", "O2": "1 C at 1.27 Å", "N1 and N2": "2 H at 1.01 to 1.02 Å (119 to 120° apart) and 1 C at 1.34 Å"}, "lowest_mixture_of_other_formulas": [{"formula": "NH3·H2O", "space_group": "Pbca", "share_of_atoms": 0.5, "formation_energy_eV_per_atom": -0.675}, {"formula": "CH4", "space_group": "I-43m", "share_of_atoms": 0.312, "formation_energy_eV_per_atom": -0.258, "structure_is_from": "the Materials Project"}, {"formula": "C", "share_of_atoms": 0.188}], "energy_above_that_mixture_meV_per_atom": 57}, "measured": ["Measured at an unlisted temperature: a = 5.199 Å, b = 7.419 Å, c = 12.423 Å, α = 88.75°, β = 79.06° and γ = 78.61° (New Journal of Chemistry, 2011; COD 7052665). The relaxed volume is 8.6% smaller. In the measured cell, the relaxed fractional coordinates put every atom but H within 0.08 Å of its measured place, and every H within 0.25 Å. A measured place of H is often rough, above all where it was found with X-rays, which hardly see H and put it too near the atom that it is bonded to."], "notes_on_the_results": {"notes": ["DFT reaches this structure both by itself and after a learned potential has taken the relaxation's first steps. No distortion of lower symmetry was looked for, except any that an order of spins or orbitals brings, so the crystal may be unstable against one.", "Its volume ends 9% smaller than in the measured structure from which it began. The calculation leaves out thermal and zero-point expansion.", "The strongest bonds, judged by their lengths, form separate C₁₂H₂₆O₂ and CH₄ON₂ groups, and the shortest contact between those is H–O at 1.74 Å. Between atoms other than H it is O–O at 2.71 Å.", "No moments survive from a start with parallel spins.", "The band gap is indirect, from a point near k = (0.42, −0.33, 0.44) to the zone-boundary point k = (0, 0, 0.5). The least direct gap lies at a point near k = (0, 0.23, −0.25). Here k is in the reciprocal axes of the conventional cell."]}, "run_times": {"relaxation_and_ground_state": ["The learned potential PET-MAD, first guess at the structure, which DFT may not use (56 atoms): 35 s on 4 vCPUs (AMD EPYC).", "r²SCAN+rVV10 single point, 2 runs (56 atoms, 24 k-points, spin-polarised): 8 to 11 s each on 16 vCPUs (AMD EPYC).", "r²SCAN+rVV10 relaxation, 5 runs (56 atoms): from 6 s (16 k-points, 2 steps) to 24 s (24 k-points, 13 steps) on 16 vCPUs (AMD EPYC), summing to 73 s.", "r²SCAN+rVV10 single point with band energies, 3 runs (56 atoms, 30 k-points): from 13 s (bands at 15 k-points) to 19 s (bands at 106 k-points) on 16 vCPUs (AMD EPYC), summing to 48 s.", "Together these used 40 vCPU-minutes."]}}